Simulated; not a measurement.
{"title": "First ligand exchange, on α-cristobalite SiO₂(101) with 4.9 single silanols per nm²: GeCl₄ binds at O–H and loses Cl as HCl, helped by one NH₃ from the gas, which leaves bound to the hydrogen halide", "sort": "first ligand exchange", "process": "Steps of this sort occur in a precursor's half-cycle of atomic layer deposition. These molecules and this surface are one of many combinations that were calculated for comparison, and need not be a working process.", "equation": "O–H* + GeCl₄ + NH₃ → O–GeCl₃* + NH₃·HCl", "notation": "A star marks what is bound to the surface. Energies from the gas include the helping molecule's own adsorption.", "surface": "α-cristobalite SiO₂(101) with 4.9 single silanols per nm²", "molecules": ["GeCl₄, germanium tetrachloride", "NH₃, ammonia"], "series": [{"series": "on α-cristobalite SiO₂(101) with 4.9 single silanols per nm²: MCl₄ binds at O–H and loses Cl as HCl, helped by one NH₃ from the gas, which leaves bound to the hydrogen halide", "what_changes": "the central atom M", "here": "Ge"}, {"series": "on α-cristobalite SiO₂(101) with 4.9 single silanols per nm²: GeCl₄ binds at O–H and loses Cl as HCl, with or without a helper, whose own adsorption counts in energies from the gas", "what_changes": "the helping molecule", "here": "one NH₃ from the gas, which leaves bound to the hydrogen halide"}], "method": {"slab": "The slab was cut from the bulk crystal, with two sheets of tetrahedra. Its lowest layers are held at the bulk's places, and their cut bonds are capped with H. Its top was annealed with the learned potential PET-MAD-S 1.6, and r²SCAN+rVV10 then chose among several forms. The cell has r²SCAN+rVV10's own lattice constants. For this record DFT relaxed all but the 40 held atoms of the slab's 112 (Si₃₂H₁₆O₆₄), in a periodic cell of 12.86 by 12.86 Å at 99° (1.63 nm²) that is 25 Å high. Any DFT that went into making the slab beforehand, as for its lattice constants, was done in our DFT code, another plane-wave PAW code.", "dft": "Plane-wave PAW DFT in VASP 6.6.1, with a cutoff of 500 eV, the Γ point alone, Gaussian smearing of 0.01 eV and a dipole correction. Each gas is one molecule in a box, at the same cutoff. The PAW datasets are VASP's Cl_h, Ge_d, H_GW, N_GW_new, O_GW_new and Si, whose projectors are applied in real space on slabs. Structures were converged on r²SCAN+rVV10's own forces, to 0.03 eV/Å unless a doubt says otherwise, by our optimiser, in which a learned potential only chooses the next point. Each energy is then a single point from a fresh start, with its total moment held at a whole number. Where a closed shell on a slab had orbitals that polarise easily, or a narrow gap, a start with opposed moments was tried too, and a triplet if that won, if the gap was narrow or, in r²SCAN+rVV10, if one atom had filled and empty levels close together. A molecule with a small gap was tried at other total moments. Other methods began from r²SCAN+rVV10's moments, and on a slab kept an open shell's total. The lowest state is given, and that search can miss a lower one. The values in HSE06-D3(BJ), rev-vdW-DF2 and RPBE are such single points on r²SCAN+rVV10's structures, and not those methods' own minima or saddles. RPBE has no dispersion term, so can put a state that dispersion binds, as it does a large adsorbed molecule, far too high. Short launches in RPBE start each run, seed its spins, and print the charges of r²SCAN+rVV10's orbitals, which they then hold still. Their energies and forces, of which VASP can warn, aren't used.", "search": "Paths were searched with the potential PET-MAD (PET-MAD-S 1.6, learned from r²SCAN without spin), with D3(BJ) added. From 4 choices of reacting atoms it relaxed 224 poses with the bonds half made, tried to climb from 32 of them to saddles, and drove the bonds from 20 other starts, and found 28 paths, repeats included. A second learned potential made 164 further searches for saddles and relaxed 200 poses of the adsorbed gas. The path that is given began as the second potential's proposal. 9 of the lowest paths were then tried in DFT. The record gives one that runs downhill from the gas if there is one, and otherwise the lowest, preferring those without side reactions. Each saddle has a negative curvature in DFT, and was followed down on both sides. A lower path, or another reaction altogether, may exist. Any barrier between the gas and the path's start wasn't searched for in DFT.", "clusters": "A value “on a cluster” is the slab's in HSE06-D3(BJ), plus the named method's less HSE06-D3(BJ)'s on H7Cl4GeNOSi, which is cut from each structure around the reacting atoms, with H on its 3 cut bonds. A gas is its own cluster. Those runs are PySCF's, all-electron and scalar-relativistic (X2C), with density fitting and no counterpoise correction. The functionals are in x2c-TZVPPall with added diffuse functions, and the VV10 and rVV10 terms are evaluated on densities that were converged without them. CCSD(T) is on restricted Hartree–Fock orbitals in x2c-TZVPPall, with a frozen core, and without the empty natural orbitals that MP2 and HSE06 hardly fill. MP2 adds those orbitals and the step to x2c-QZVPPall with diffuse functions, without extrapolating. Whatever the cluster leaves out, such as most of a molecule's binding by dispersion, stays the hybrid's. As a test of the cut, the change from r²SCAN+rVV10 to HSE06-D3(BJ) in the barrier differs by 0.09 eV between cluster and slab, or 40% of that value. In six other cases, ωB97M-V's values on a cluster lay a mean 0.07 eV (6%) from its values on the whole slab in our DFT code, mostly binding more, and 0.19 eV (25%) for one adsorption.", "zero_point_terms": "They are harmonic, from the vibrations of 12 atoms at and around the reacting bonds, with all the others held. Each is for r²SCAN+rVV10's own states, and needn't suit a method whose value is between others. DFT's are from central differences of 0.03 Å, which soften the turning of an X–H, so that a free H₂'s or HF's reads up to about 200i cm⁻¹. "}, "known_errors": ["This sort of step missed our check against measurements. Against 4 measured apparent activation energies, of silanes with silica's OH and of water with Al–CH₃, with zero-point terms added, r²SCAN+rVV10 was off by 0.27 eV on average (31% of their mean size), and too low in 2. On the same structures the error was 0.26 eV (30%) in HSE06-D3(BJ), 0.28 eV (33%) in rev-vdW-DF2, 0.48 eV (56%) in RPBE. Of 5 differences over 0.3 eV between those cases, r²SCAN+rVV10 had the right sign in 3, and was off by 0.45 eV (55%) on average. One reference was measured in supercritical CO₂, and one is our slope through two measured rates. No barrier of a metal precursor, or on a nitride, was checked. As a rough test of energies, one molecule's ligand exchanges in r²SCAN+rVV10 released this share of a whole cycle's measured heat, which includes the film's condensation: 72% for Al₂O₃. These checks, and any counts of repeated searches, are from calculations in our DFT code, another code. On our DFT code's structures for 81 cases, VASP's barriers and energies differed from that code's by a mean 0.016 eV in r²SCAN+rVV10 (1.4% of their mean size), by 0.009 eV or less in HSE06-D3(BJ) and RPBE (under 1%), and by 0.031 eV in rev-vdW-DF2 (3%). In the 38 quickest of 64 cases that were repeated whole, r²SCAN+rVV10's values differed by a median 0.013 eV (1%). But three of those searches ended with another path or site, and had values up to fourfold, or 1.5 eV, apart.", "In 97 random steps of this kind, searched with one potential, a second search with twice the tries found a path more than 0.1 eV lower, or one with no barrier, in 16, where barriers averaged 0.9 eV. Three slower ones hadn't ended, and neither search can find a mechanism that wasn't among its routes.", "In our DFT code, a finer k-mesh moved barriers and reaction energies by under 0.01 eV on average (under 1%), and by 0.17 eV at most.", "Energies are electronic ones, extrapolated to no smearing, with no zero-point, thermal or entropy terms and no spin–orbit coupling. They hold for this slab and coverage, and the slab's size wasn't varied for this case."], "reacting_bonds": {"site_and_mechanism": "at an OH bonded to one Si, with that group's own hydrogen, with NH₃ taking the proton", "bonds_to_form": ["Ge113–O105"], "bonds_to_break": ["O105–H109", "Ge113–Cl114"], "pairs_that_the_search_drew_together": ["H109–N118", "H109–Cl114"]}, "outcome": "Two saddles were found on the path. The path's largest rise is from the path's end to the products apart.", "values": [{"quantity": "barrier", "definition": "The energy of saddle 1 less that of the adsorbed complex. It's the path's largest rise from a minimum to a later saddle. The path itself starts 0.14 eV above the latter, and no barrier between those two was calculated.", "eV": {"r²SCAN+rVV10": 0.22, "CCSD(T) on a cluster": 0.27, "HSE06-D3(BJ)": 0.22, "rev-vdW-DF2": 0.22, "RPBE": 0.39, "ωB97M-V on a cluster": 0.19}, "agreement": "The slab's 3 methods with dispersion span 0.00 eV, or 0% of r²SCAN+rVV10's value.", "zero_point_term_to_add_eV": {"r²SCAN+rVV10": -0.03}}, {"quantity": "saddle's energy from the gas", "definition": "The energy of saddle 1 less that of the reactants apart. It's negative where the saddle lies below the gas's level.", "eV": {"r²SCAN+rVV10": -1.03, "CCSD(T) on a cluster": -0.91, "HSE06-D3(BJ)": -1.07, "rev-vdW-DF2": -0.95, "RPBE": 0.24, "ωB97M-V on a cluster": -1.01}, "agreement": "The slab's 3 methods with dispersion agree on the sign, and span 0.12 eV, or 12% of r²SCAN+rVV10's value. RPBE, without dispersion, has the opposite sign to r²SCAN+rVV10.", "zero_point_term_to_add_eV": {"r²SCAN+rVV10": 0.07}}, {"quantity": "reverse barrier", "definition": "The energy of saddle 1 less that of the path's end. It's the largest such rise on the way back from the path's end.", "eV": {"r²SCAN+rVV10": 0.73, "CCSD(T) on a cluster": 0.81, "HSE06-D3(BJ)": 0.71, "rev-vdW-DF2": 0.63, "RPBE": 0.46, "ωB97M-V on a cluster": 0.78}, "agreement": "The slab's 3 methods with dispersion span 0.10 eV, or 14% of r²SCAN+rVV10's value.", "zero_point_term_to_add_eV": {"r²SCAN+rVV10": -0.11}}, {"quantity": "largest rise", "definition": "Each method's own largest rise from one state to a later one, between the reactants and the products, among the states that it calculated. In r²SCAN+rVV10 it's from the path's end to the products apart.", "eV": {"r²SCAN+rVV10": 1.38, "CCSD(T) on a cluster": 1.32, "HSE06-D3(BJ)": 1.33, "rev-vdW-DF2": 1.26, "RPBE": 0.39, "ωB97M-V on a cluster": 1.4}, "agreement": "The slab's 3 methods with dispersion span 0.12 eV, or 9% of r²SCAN+rVV10's value.", "zero_point_term_to_add_eV": {"r²SCAN+rVV10": -0.2}}, {"quantity": "adsorption energy", "definition": "The energy of the adsorbed complex less that of the reactants apart. It's negative where the gas binds, before it reacts. Only places near the reacting sites were searched.", "eV": {"r²SCAN+rVV10": -1.25, "CCSD(T) on a cluster": -1.17, "HSE06-D3(BJ)": -1.29, "rev-vdW-DF2": -1.17, "RPBE": -0.15, "ωB97M-V on a cluster": -1.2}, "agreement": "The slab's 3 methods with dispersion agree on the sign, and span 0.12 eV, or 10% of r²SCAN+rVV10's value. RPBE, without dispersion, has the same sign as r²SCAN+rVV10.", "zero_point_term_to_add_eV": {"r²SCAN+rVV10": 0.1}}, {"quantity": "reaction energy", "definition": "The energy of the products apart less that of the reactants apart. It's negative where the step releases energy. The surface after was relaxed from this path's end, and may not be in its lowest form.", "eV": {"r²SCAN+rVV10": -0.38, "CCSD(T) on a cluster": -0.4, "HSE06-D3(BJ)": -0.45, "rev-vdW-DF2": -0.32, "RPBE": 0.13, "ωB97M-V on a cluster": -0.38}, "agreement": "The slab's 3 methods with dispersion agree on the sign, and span 0.13 eV, or 34% of r²SCAN+rVV10's value. RPBE, without dispersion, has the opposite sign to r²SCAN+rVV10.", "zero_point_term_to_add_eV": {"r²SCAN+rVV10": -0.02}}, {"quantity": "reaction energy to the lowest product found", "definition": "The same equation's energy, to the lowest product of a separate search over sites and conformers, which a learned potential proposed and DFT relaxed. No path to that product was calculated. This case's series take this value. Its route or site, before it relaxed: at an OH bonded to one Si, with that group's own hydrogen, with NH₃ taking the proton. In it O98 is bonded to Si74 and Ge113; Ge113 is bonded to O98, Cl115, Cl116 and Cl117.", "eV": {"r²SCAN+rVV10": -0.48, "HSE06-D3(BJ)": -0.56, "rev-vdW-DF2": -0.41, "RPBE": 0.12}, "agreement": "The slab's 3 methods with dispersion agree on the sign, and span 0.15 eV, or 31% of r²SCAN+rVV10's value. RPBE, without dispersion, has the opposite sign to r²SCAN+rVV10."}, {"quantity": "reaction energy before anything leaves", "definition": "The energy of the path's end less that of the reactants apart.", "eV": {"r²SCAN+rVV10": -1.76, "CCSD(T) on a cluster": -1.72, "HSE06-D3(BJ)": -1.78, "rev-vdW-DF2": -1.58, "RPBE": -0.23, "ωB97M-V on a cluster": -1.79}, "agreement": "The slab's 3 methods with dispersion agree on the sign, and span 0.20 eV, or 11% of r²SCAN+rVV10's value. RPBE, without dispersion, has the same sign as r²SCAN+rVV10.", "zero_point_term_to_add_eV": {"r²SCAN+rVV10": 0.18}}, {"quantity": "desorption energy of what leaves", "definition": "The energy of the products apart less that of the path's end. It includes the surface's relaxation afterwards, and no barrier to it was searched for.", "eV": {"r²SCAN+rVV10": 1.38, "CCSD(T) on a cluster": 1.32, "HSE06-D3(BJ)": 1.33, "rev-vdW-DF2": 1.26, "RPBE": 0.36, "ωB97M-V on a cluster": 1.4}, "agreement": "The slab's 3 methods with dispersion agree on the sign, and span 0.12 eV, or 9% of r²SCAN+rVV10's value. RPBE, without dispersion, has the same sign as r²SCAN+rVV10.", "zero_point_term_to_add_eV": {"r²SCAN+rVV10": -0.2}}], "rate_constants": {"about": "log₁₀ of rates in s⁻¹ over one saddle at one site, by harmonic transition-state theory. Each takes its method's energies, and r²SCAN+rVV10's quantum vibrations of the atoms that the zero-point terms cover, with those under 50 cm⁻¹ raised to that. The spread is that of the methods with dispersion. It isn't the whole error, since tunnelling, other paths, anharmonic motion and the other atoms' entropy are left out. None is given where a barrier is too low for the theory, or from a molecule that the method binds by under 3kT. They haven't been checked against measurements, and aren't rates of growth or etching.", "tables": [{"of": "From the adsorbed complex over saddle 1. The molecule can desorb instead, so this doesn't rank gases by how readily they react. The products lie above this saddle, so the whole step can be far slower.", "rates": [{"celsius": 100, "log10_per_second": {"r²SCAN+rVV10": 8.5, "CCSD(T) on a cluster": 7.8, "HSE06-D3(BJ)": 8.5, "rev-vdW-DF2": 8.5, "RPBE": null, "ωB97M-V on a cluster": 8.9}, "spread_in_decades": 1.1}, {"celsius": 200, "log10_per_second": {"r²SCAN+rVV10": 9.0, "CCSD(T) on a cluster": 8.5, "HSE06-D3(BJ)": 9.0, "rev-vdW-DF2": 9.0, "RPBE": null, "ωB97M-V on a cluster": 9.3}, "spread_in_decades": 0.8}, {"celsius": 300, "log10_per_second": {"r²SCAN+rVV10": 9.3, "CCSD(T) on a cluster": 8.9, "HSE06-D3(BJ)": 9.3, "rev-vdW-DF2": 9.3, "RPBE": null, "ωB97M-V on a cluster": 9.6}, "spread_in_decades": 0.7}, {"celsius": 400, "log10_per_second": {"r²SCAN+rVV10": 9.5, "CCSD(T) on a cluster": 9.2, "HSE06-D3(BJ)": 9.6, "rev-vdW-DF2": 9.5, "RPBE": null, "ωB97M-V on a cluster": 9.7}, "spread_in_decades": 0.5}]}, {"of": "Backwards from the path's end over saddle 1. The molecule can desorb instead, so this doesn't rank gases by how readily they react.", "rates": [{"celsius": 100, "log10_per_second": {"r²SCAN+rVV10": 3.7, "CCSD(T) on a cluster": 2.6, "HSE06-D3(BJ)": 4.0, "rev-vdW-DF2": 5.1, "RPBE": 7.4, "ωB97M-V on a cluster": 3.1}, "spread_in_decades": 2.5}, {"celsius": 200, "log10_per_second": {"r²SCAN+rVV10": 5.5, "CCSD(T) on a cluster": 4.7, "HSE06-D3(BJ)": 5.8, "rev-vdW-DF2": 6.6, "RPBE": 8.4, "ωB97M-V on a cluster": 5.0}, "spread_in_decades": 1.9}, {"celsius": 300, "log10_per_second": {"r²SCAN+rVV10": 6.7, "CCSD(T) on a cluster": 6.0, "HSE06-D3(BJ)": 6.9, "rev-vdW-DF2": 7.6, "RPBE": 9.1, "ωB97M-V on a cluster": 6.3}, "spread_in_decades": 1.6}, {"celsius": 400, "log10_per_second": {"r²SCAN+rVV10": 7.5, "CCSD(T) on a cluster": 6.9, "HSE06-D3(BJ)": 7.7, "rev-vdW-DF2": 8.3, "RPBE": null, "ωB97M-V on a cluster": 7.2}, "spread_in_decades": 1.4}]}]}, "notes": ["Where two minima follow each other on the path, the saddle between them wasn't located. They can differ in conformation or in bonding.", "HSE06-D3(BJ)'s exact exchange is on VASP's coarser grid (PRECFOCK = Fast). "], "states": {"about": "All of these are r²SCAN+rVV10's, unless a key names another method. An atom's number is its place in the cell, and a bonded neighbour is any atom within about 1.3 times the sum of the covalent radii, which at a saddle can be a mere contact. Energies count from the surface before the step, with any arriving gas far away. An imaginary wavenumber is from DFT's curvature along a direction that the optimiser's model gave, so its size is roughly a lower limit. Stiff vibrations are the harmonic ones above 1300 cm⁻¹, of the atoms around the reacting bonds alone. A slab's gap and edges are those of the whole thin slab at its k-points, surface states and underside included, so they aren't the material's own. Where a molecule has no bound empty level, its LUMO is a state of its box. The dipole is the whole cell's, and is positive where its positive end is on top. Bader's charges are from VASP's smooth valence density, in basins that critic2 found, and in tests lay up to 0.23 e from those of our DFT code (about 6% of Si's, and 10% of H's). ", "in_order": [{"state": "the surface before the step", "is": "a minimum", "lengths_Å": {"O105–H109": 0.96}, "stiff_vibrations_per_cm": [3772], "bonded_neighbours_Å": {"O105": "H109 0.96, Si81 1.63", "H109": "O105 0.96"}, "bader_charges_e": {"O105": -1.47, "H109": 0.68}, "gap_eV": {"r²SCAN+rVV10": 6.71, "HSE06-D3(BJ)": 7.75}, "band_edges_from_the_vacuum_eV": {"r²SCAN+rVV10": {"highest_filled": -8.31, "lowest_empty": -1.6}, "HSE06-D3(BJ)": {"highest_filled": -9.19, "lowest_empty": -1.44}}, "dipole_e_Å": -0.1}, {"state": "the first arriving gas", "is": "a molecule of GeCl₄", "lengths_Å": {"Ge113–Cl114": 2.12}, "bonded_neighbours_Å": {"Ge113": "Cl117 2.11, Cl115 2.11, Cl116 2.12, Cl114 2.12", "Cl114": "Ge113 2.12"}, "bader_charges_e": {"Ge113": 1.94, "Cl114": -0.48}, "homo_lumo_gap_eV": {"r²SCAN+rVV10": 5.28, "HSE06-D3(BJ)": 6.34}}, {"state": "the second arriving gas", "is": "a molecule of NH₃", "stiff_vibrations_per_cm": [1663, 1665, 3449, 3570, 3574], "bonded_neighbours_Å": {"N118": "H120 1.01, H119 1.01, H121 1.01"}, "bader_charges_e": {"N118": -1.23}, "homo_lumo_gap_eV": {"r²SCAN+rVV10": 6.21, "HSE06-D3(BJ)": 6.75}}, {"state": "the adsorbed complex", "is": "a minimum off the path, the lowest that was found with the gas whole, which may lie at another site", "energy_eV": -1.25, "lengths_Å": {"Ge113–Cl114": 2.13, "N118–H109": 1.61, "N118–O105": 2.64}, "stiff_vibrations_per_cm": [1310, 1651, 1665, 2508, 3415, 3519, 3558], "bonded_neighbours_Å": {"O105": "H109 1.03, Si81 1.61", "H109": "O105 1.03", "Ge113": "Cl117 2.11, Cl116 2.11, Cl115 2.12, Cl114 2.13", "Cl114": "Ge113 2.13", "N118": "H121 1.01, H120 1.02, H119 1.02"}, "bader_charges_e": {"O105": -1.52, "H109": 0.66, "Ge113": 1.93, "Cl114": -0.5, "N118": -1.3, "sum over the atoms from the gas": 0.09}, "gap_eV": {"r²SCAN+rVV10": 4.41, "HSE06-D3(BJ)": 5.64}, "dipole_e_Å": 0.12}, {"state": "the path's start", "is": "a minimum", "energy_eV": -1.12, "lengths_Å": {"Ge113–O105": 3.28, "O105–H109": 1.03, "Ge113–Cl114": 2.11, "H109–N118": 1.58, "H109–Cl114": 3.22}}, {"state": "saddle 1", "is": "a saddle", "energy_eV": -1.03, "lengths_Å": {"Ge113–O105": 2.53, "O105–H109": 1.13, "Ge113–Cl114": 2.13, "H109–N118": 1.39, "H109–Cl114": 2.94}, "angles_deg": {"H109–O105–Ge113": 116, "Cl114–Ge113–O105": 82}, "stiff_vibrations_per_cm": [1343, 1492, 1658, 1671, 3400, 3502, 3572], "bonded_neighbours_Å": {"O105": "H109 1.13, Si81 1.60", "H109": "O105 1.13", "Ge113": "Cl114 2.13, Cl115 2.14, Cl116 2.14, Cl117 2.17", "Cl114": "Ge113 2.13", "N118": "H121 1.01, H119 1.02, H120 1.02"}, "bader_charges_e": {"O105": -1.5, "H109": 0.64, "Ge113": 1.95, "Cl114": -0.49, "N118": -1.32}, "gap_eV": {"r²SCAN+rVV10": 4.09, "HSE06-D3(BJ)": 5.26}, "dipole_e_Å": -0.08}, {"state": "intermediate 1", "is": "a minimum", "energy_eV": -1.47, "lengths_Å": {"Ge113–O105": 1.86, "O105–H109": 1.62, "Ge113–Cl114": 2.17, "H109–N118": 1.06, "H109–Cl114": 3.05}}, {"state": "intermediate 2", "is": "a minimum", "energy_eV": -1.55, "lengths_Å": {"Ge113–O105": 1.82, "O105–H109": 1.69, "Ge113–Cl114": 2.37, "H109–N118": 1.05, "H109–Cl114": 2.86}, "bonded_neighbours_Å": {"O105": "Si81 1.63, Ge113 1.82", "H109": "N118 1.05", "Ge113": "O105 1.82, Cl116 2.17, Cl115 2.19, Cl117 2.26, Cl114 2.37", "Cl114": "Ge113 2.37", "N118": "H121 1.02, H120 1.03, H119 1.03, H109 1.05"}, "bader_charges_e": {"O105": -1.44, "H109": 0.59, "Ge113": 2.04, "Cl114": -0.63, "N118": -1.39}, "gap_eV": {"r²SCAN+rVV10": 3.85, "HSE06-D3(BJ)": 4.86}, "dipole_e_Å": -0.28}, {"state": "saddle 2", "is": "a saddle", "energy_eV": -1.49, "lengths_Å": {"Ge113–O105": 1.78, "O105–H109": 1.81, "Ge113–Cl114": 2.84, "H109–N118": 1.04, "H109–Cl114": 2.75}, "angles_deg": {"H109–O105–Ge113": 104, "Cl114–Ge113–O105": 77}, "bonded_neighbours_Å": {"O105": "Si81 1.64, Ge113 1.78", "H109": "N118 1.04", "Ge113": "O105 1.78, Cl116 2.13, Cl115 2.13, Cl117 2.18", "Cl114": "none", "N118": "H121 1.02, H120 1.03, H109 1.04, H119 1.04"}, "bader_charges_e": {"O105": -1.43, "H109": 0.57, "Ge113": 2.07, "Cl114": -0.72, "N118": -1.36}, "gap_eV": {"r²SCAN+rVV10": 3.58, "HSE06-D3(BJ)": 4.58}, "dipole_e_Å": -0.07}, {"state": "the path's end", "is": "a minimum", "energy_eV": -1.76, "lengths_Å": {"Ge113–O105": 1.76, "O105–H109": 2.51, "Ge113–Cl114": 3.68, "H109–N118": 1.05, "H109–Cl114": 2.11}, "bonded_neighbours_Å": {"O105": "Si81 1.63, Ge113 1.76", "H109": "N118 1.05", "Ge113": "O105 1.76, Cl115 2.11, Cl117 2.12, Cl116 2.13", "Cl114": "none", "N118": "H121 1.02, H119 1.03, H120 1.03, H109 1.05"}, "bader_charges_e": {"O105": -1.43, "H109": 0.57, "Ge113": 2.09, "Cl114": -0.75, "N118": -1.34}, "gap_eV": {"r²SCAN+rVV10": 3.74, "HSE06-D3(BJ)": 4.77}, "dipole_e_Å": -0.12}, {"state": "the surface after the step", "is": "a minimum", "lengths_Å": {"Ge113–O105": 1.75}, "bonded_neighbours_Å": {"O105": "Si81 1.63, Ge113 1.75", "Ge113": "O105 1.75, Cl116 2.11, Cl117 2.11, Cl115 2.12"}, "bader_charges_e": {"O105": -1.43, "Ge113": 2.09}, "gap_eV": {"r²SCAN+rVV10": 5.3, "HSE06-D3(BJ)": 6.62}, "band_edges_from_the_vacuum_eV": {"r²SCAN+rVV10": {"highest_filled": -8.25, "lowest_empty": -2.95}, "HSE06-D3(BJ)": {"highest_filled": -9.17, "lowest_empty": -2.55}}, "dipole_e_Å": -0.1}, {"state": "the leaving gas", "is": "a molecule of NH₄Cl", "lengths_Å": {"H109–N118": 1.58, "H109–Cl114": 1.38}, "stiff_vibrations_per_cm": [1652, 1655, 1741, 3457, 3584, 3588], "bonded_neighbours_Å": {"H109": "Cl114 1.38", "Cl114": "H109 1.38", "N118": "H120 1.01, H121 1.01, H119 1.01"}, "bader_charges_e": {"H109": 0.42, "Cl114": -0.55, "N118": -1.25}, "homo_lumo_gap_eV": {"r²SCAN+rVV10": 6.25, "HSE06-D3(BJ)": 6.59}}]}, "structures": {"about": "Positions in Å of the reacting groups and the atoms that hold them, with the vacuum along +z. The slab is periodic in its plane, so two bonded atoms may be printed a cell apart. The minima and saddles are r²SCAN+rVV10's.", "the path's start": "Si81 5.10 12.26 12.87; O105 5.07 11.74 14.37; H109 4.41 11.05 14.77; Ge113 7.16 13.00 16.57; Cl114 5.87 11.66 17.58; Cl115 6.13 14.65 15.75; Cl116 8.36 11.99 15.14; Cl117 8.52 13.79 18.01; N118 3.46 9.97 15.42; H119 2.51 10.15 15.13; H120 3.76 9.08 15.03; H121 3.49 9.90 16.43", "saddle 1": "Si81 5.10 12.26 12.88; O105 5.07 11.79 14.41; H109 4.38 10.99 14.80; Ge113 6.35 13.11 16.16; Cl114 5.26 11.84 17.47; Cl115 5.18 14.68 15.30; Cl116 7.97 12.13 15.16; Cl117 7.51 14.29 17.56; N118 3.54 9.99 15.27; H119 2.59 10.18 14.97; H120 3.86 9.11 14.87; H121 3.57 9.92 16.28", "saddle 2": "Si81 5.18 12.28 12.77; O105 5.12 11.69 14.30; H109 3.97 10.46 14.95; Ge113 5.59 12.65 15.73; Cl114 2.76 12.79 15.77; Cl115 5.39 14.77 15.68; Cl116 5.23 11.56 17.53; Cl117 7.76 12.44 15.64; N118 3.39 9.64 15.21; H119 2.45 9.82 14.81; H120 3.85 8.81 14.83; H121 3.33 9.62 16.23", "the path's end": "Si81 5.16 12.31 12.77; O105 5.17 11.63 14.25; H109 3.19 10.76 15.55; Ge113 6.12 12.21 15.61; Cl114 2.48 12.73 15.74; Cl115 5.85 14.26 16.01; Cl116 5.53 11.00 17.26; Cl117 8.17 11.82 15.26; N118 3.09 9.73 15.36; H119 2.21 9.67 14.82; H120 3.87 9.34 14.80; H121 3.01 9.23 16.24"}, "run_times": ["search for the step's paths with the learned potential PET-MAD and D3(BJ) (121 atoms): 4,599 s on 16 vCPUs (Intel Xeon).", "first guesses at the step's saddles with the learned potential PET-MAD and D3(BJ) (121 atoms): 391 s on 16 vCPUs (Intel Xeon).", "searches for saddles and their ends with a learned potential, and not DFT, 3 runs (121 atoms): 40 to 276 s each on one shared H100.", "relaxations with a learned potential, and not DFT, 2 runs (115 to 121 atoms): 32 to 42 s each on one shared H100.", "checks of the proposed structures with the learned potential PET-MAD and D3(BJ), 2 runs (121 atoms): 44 to 371 s each on 8 vCPUs (AMD EPYC, Intel Xeon).", "search for the lowest product with the learned potential PET-MAD and D3(BJ) (121 atoms): 280 s on 16 vCPUs (Intel Xeon).", "single points of a molecule or a capped cluster in HSE06-D3(BJ), ωB97M-V, r²SCAN+rVV10, in a triple-zeta basis, in PySCF, 10 runs (4 to 15 atoms): 7 to 152 s each on 8 vCPUs (AMD EPYC, Intel Xeon).", "CCSD(T) of a molecule or a capped cluster in a triple-zeta basis, with MP2 in a quadruple-zeta one, in PySCF, 4 runs (4 to 6 atoms): 7 to 111 s each on 8 vCPUs (AMD EPYC, Intel Xeon).", "CCSD(T) of a molecule or a capped cluster in a triple-zeta basis, with MP2 in a quadruple-zeta one, in PySCF, 6 runs (9 to 15 atoms): 157 to 1,027 s each on 16 vCPUs (AMD EPYC, Intel Xeon)."]}